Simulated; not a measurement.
{"formula": "Fe2Pd5Au5", "space_group": "C2/m", "property": "relaxed structure and formation energy", "method": {"name": "r²SCAN", "program": "our DFT code", "known_error": "On magnetic metals in our tests, it missed measured formation enthalpies by 0.08 eV per atom and volumes by 2% on average. Its competing phases and elements may have used any of our builds. Put on one zero, their energies agreed within 0.13 meV per atom in nine of ten, but about one magnetic run in fifty ended in another state."}, "notes": ["A learned potential took the relaxation's first steps, and DFT finished it. No distortion of lower symmetry was looked for, except any that an order of spins or orbitals brings, so the crystal may be unstable against one.", "The values with spin–orbit coupling rest on a further run, with no atom moved and the spins started along c. All the others leave it out. In our tests on six compounds, our DFT code and VASP differed by 0.01 eV per atom on average in the coupling's effect on the formation energy.", "The hull is built from a list of measured and predicted phases of these elements, in the same method. Most of those were relaxed by a learned potential and then loosely by DFT, which in a few left the potential's cell as it was.", "In our tests the cohesive energies of 22 transition metals missed by 0.4 eV per atom on average, and a compound carries its elements' errors in proportion.", "The states at the Fermi level are averaged over about 0.1 eV.", "A label such as Pd1 counts that element's sites, in the structure's order.", "The formation energy is relative to ferromagnetic bcc Fe, fcc Pd (ferromagnetic in r²SCAN, unlike the real metal; the moments lower that metal by about 10 meV per Pd atom) and fcc Au.", "Our list of phases has no other structure of this formula, so none was compared.", "r²SCAN puts the magnetic metals Cr, Fe and Co too low in energy beside many of their compounds, so one that has been made can seem unstable, most of all where that element is among its competing phases. In our tests, the formation energies of CoSb, Co₂P, Zr₂Co, HfCo₂, FeGe, FeSi and Cr₃Si lay about 0.1 to 0.2 eV per atom above measured ones, but those of Pt's alloys with Cr or Fe (CrPt₃, FePt, FePt₃ and Fe₃Pt) lay about as far below.", "r²SCAN can give a metal moments that are too large, or that the real one lacks, and can choose the wrong order."], "values": {"formation_energy_eV_per_atom": -0.094, "energy_above_hull_meV_per_atom": 44, "cohesive_energy_eV_per_atom": 4.01, "band_gap_eV": 0.0, "states_at_fermi_level_per_eV_per_atom": 0.52, "unenhanced_sommerfeld_coefficient_mJ_per_K2_per_mol_of_atoms": 1.22, "density_g_per_cm3": 14.41, "volume_Å3_per_atom": 15.64, "magnetic_order": "antiferromagnetic", "kind_of_order_is_decided_in_this_method": true, "net_moment_μB_per_formula_unit": 0.0, "formation_energy_with_spin_orbit_eV_per_atom": -0.107, "band_gap_with_spin_orbit_eV": 0.0, "states_at_fermi_level_with_spin_orbit_per_eV_per_atom": 0.51, "dimensions_of_bonding": 3, "is_polar": false, "nearest_neighbours_Å": {"Fe–Pd": 2.69, "Pd–Au": 2.74, "Au–Au": 2.78}, "neighbours": {"Fe": "5 Pd at 2.69 to 2.88 Å and 7 Au at 2.79 to 2.84 Å [cuboctahedron]", "Pd1": "8 Au (4 at 2.79 and 4 at 2.83 Å), 2 Fe at 2.88 Å and 2 Pd at 2.90 Å [cuboctahedron]", "Pd2": "2 Fe at 2.72 and 2.80 Å, 5 Au (2 at 2.77, 2 at 2.79 and 1 at 2.85 Å) and 5 Pd (2 at 2.80, 2 at 2.85 and 1 at 2.87 Å) [cuboctahedron]", "Pd3": "2 Fe at 2.69 Å, 6 Au at 2.74 to 2.87 Å and 4 Pd (2 at 2.80, 1 at 2.87 and 1 at 2.90 Å) [cuboctahedron]", "Au1": "6 Pd (2 at 2.74 and 4 at 2.77 Å), 2 Au at 2.78 Å and 4 Fe at 2.79 Å [cuboctahedron]", "Au2": "5 Pd (1 at 2.76, 2 at 2.79 and 2 at 2.83 Å), 4 Au (2 at 2.80, 1 at 2.82 and 1 at 2.83 Å) and 3 Fe (1 at 2.81 and 2 at 2.84 Å) [cuboctahedron]", "Au3": "3 Au (1 at 2.78, 1 at 2.82 and 1 at 2.83 Å), 7 Pd at 2.79 to 2.87 Å and 2 Fe at 2.82 Å [cuboctahedron]"}, "shortest_distances_of_other_pairs_Å": {"Fe–Fe": 3.93}, "lowest_mixture_of_other_formulas": [{"formula": "FePd2Au", "space_group": "P4/mmm", "share_of_atoms": 0.641, "formation_energy_eV_per_atom": -0.16, "structure_is_from": "OQMD"}, {"formula": "Pd3Au8", "space_group": "C2/m", "share_of_atoms": 0.353, "formation_energy_eV_per_atom": -0.099, "structure_is_from": "Alexandria"}, {"formula": "Fe", "share_of_atoms": 0.006}], "energy_above_that_mixture_meV_per_atom": 44}, "structure": {"cell": {"a": 11.863, "b": 3.95, "c": 8.915, "beta": 116.04}, "sites": [["Fe", "4i", 0.0868, 0, 0.745], ["Pd", "2a", 0, 0, 0], ["Pd", "4i", 0.1631, 0, 0.4987], ["Pd", "4i", 0.2585, 0, 0.2531], ["Au", "2d", 0, 0.5, 0.5], ["Au", "4i", 0.3337, 0, 0.0001], ["Au", "4i", 0.4173, 0, 0.7475]], "relaxed_in": "r²SCAN", "before_relaxation": {"source": "a calculated one from the Alexandria database", "space_group": "C2/m", "cell": {"a": 11.989, "b": 4.005, "c": 8.958, "beta": 116.37}, "sites": [["Fe", "4i", 0.0858, 0, 0.7444], ["Pd", "2a", 0, 0, 0], ["Pd", "4i", 0.1622, 0, 0.499], ["Pd", "4i", 0.2575, 0, 0.2527], ["Au", "2d", 0, 0.5, 0.5], ["Au", "4i", 0.3338, 0, 0.0014], ["Au", "4i", 0.4168, 0, 0.7476]]}}, "run_times": {"relaxation_and_ground_state": ["The learned potential PET-OMat, first guess at the structure, which DFT may not use (12 atoms): 8 s on 4 vCPUs (Intel Xeon).", "Our DFT code, r²SCAN single point, 2 runs (12 atoms): 15 s (240 k-points, light settings) and 23 s (54 k-points, spin-polarised) on 4 vCPUs (AMD EPYC).", "Our DFT code, r²SCAN single point, 18 runs (spin-polarised): from 10 s (12 atoms, 240 k-points, light settings) to 81 s (24 atoms, 270 k-points) on 16 vCPUs, summing to 12 min.", "Our DFT code, r²SCAN relaxation, 3 runs (spin-polarised): from 30 s (12 atoms, 240 k-points, 5 steps) to 77 s (24 atoms, 120 k-points, 6 steps) on 16 vCPUs (AMD EPYC), summing to 2.6 min.", "Our DFT code, r²SCAN single point with band energies (24 atoms, 270 k-points, bands at 191 k-points, spin-polarised): 3.0 min on 16 vCPUs (AMD EPYC).", "Our DFT code, r²SCAN single point with density of states (24 atoms, 48 k-points, 384-point k-mesh for the density of states, spin-polarised): 62 s on 16 vCPUs (AMD EPYC).", "Our DFT code, r²SCAN+SOC single point with density of states (24 atoms, 48 k-points, 384-point k-mesh for the density of states): 2.7 min on 16 vCPUs (AMD EPYC).", "Together these used 5.6 vCPU-hours."]}}